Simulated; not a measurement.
{"formula": "HoCuAs2", "space_group": "P4/nmm", "property": "electric field gradients and quadrupole couplings", "method": {"name": "r²SCAN", "program": "our DFT code", "known_error": "In our tests on 74 crystals, 83 quadrupole couplings of various elements lay typically 10% from the measured ones, and within 25% four times in five, though small ones can be far off."}, "notes": ["The gradients are for atoms at rest. Vzz is the tensor's principal value of largest size. A coupling is the size of eQVzz/h, for the isotope's tabulated quadrupole moment Q (Stone, IAEA, INDC(NDS)-0833, 2021). A site's number counts its element's sites in the structure's order.", "In our tests on five metals of lanthanides with 4f in the core, each relaxed in both codes, our DFT code's and VASP's gradients at atoms other than the lanthanide and Pt differed by up to a quarter, and small ones and their asymmetries by more.", "Any hyperfine field from the 4f moments of Ho is left out.", "The remaining notes are on the crystal's structure and ground state.", "Ho is calculated as trivalent, with its 4f electrons held in the core, so their moment and levels are left out. Its PAW file is pslibrary's, regenerated with an added f projector that was set by agreement with VASP."], "caution": "Some of these results are doubtful; see the notes after them.", "structure": {"origin_choice": 2, "cell": {"a": 3.867, "c": 9.837}, "sites": [["Ho", "2c", 0.25, 0.25, 0.2645], ["Cu", "2a", 0.75, 0.25, 0], ["As", "2b", 0.75, 0.25, 0.5], ["As", "2c", 0.25, 0.25, 0.8405]], "relaxed_in": "r²SCAN", "starting_structure": "a calculated one from the Materials Project"}, "values": {"sites": {"Ho": {"Vzz_1e21_V_per_m2": null}, "Cu": {"Vzz_1e21_V_per_m2": 0.98, "asymmetry": 0.0, "Vzz_axis": "along c", "isotope": "63Cu", "quadrupole_coupling_size_MHz": 5.21, "highest_NQR_line_MHz": 2.6}, "As1": {"Vzz_1e21_V_per_m2": -29.1, "asymmetry": 0.0, "isotope": "75As", "quadrupole_coupling_size_MHz": 219, "highest_NQR_line_MHz": 109}, "As2": {"Vzz_1e21_V_per_m2": 2.66, "asymmetry": 0.0, "isotope": "75As", "quadrupole_coupling_size_MHz": 20.0, "highest_NQR_line_MHz": 10.0}}}, "ground_state": {"method": "r²SCAN", "program": "our DFT code", "energy_above_hull_meV_per_atom": 0, "magnetic_order_without_4f_moments": "none"}, "notes_on_the_results": {"notes": ["In 10²¹ V/m², Vzz comes out as +2.65 (asymmetry 0.00) at Ho. That isn't given as a value, since the 4f electrons are frozen as a round shell, which leaves out their own gradient.", "By Löwdin's projections, Cu's d orbitals hold 9.75 electrons, and dxy + dx²−y² − (dxz + dyz)/2 − dz² is +0.03, with z along the axis of Vzz. These counts move charge from anions to cations, so they compare only between sites with like neighbours, and to about 0.03 electron. A positive imbalance makes Vzz more positive, but uneven p orbitals, which aren't counted, often outweigh it.", "At As1 and As2, a coarser mesh of k-points may change the gradient by up to a quarter, or by 0.04 × 10²¹ V/m² where it is small."]}, "run_times": {"this_property": ["Our DFT code, r²SCAN single point with electric field gradients (8 atoms, 2,700 k-points): 16 s on 16 vCPUs (AMD EPYC).", "Our DFT code, r²SCAN single point with electric field gradients (8 atoms, 1,296 k-points): 34 s on 4 vCPUs (AMD EPYC).", "Our DFT code, r²SCAN single point (8 atoms, 588 k-points): 24 s on 4 vCPUs (AMD EPYC).", "Together these used 8.1 vCPU-minutes."]}}